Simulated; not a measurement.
{"property": "core-level binding energies and their shifts (XPS)", "molecule": "BuNH2", "molecule_name": "butylamine", "structure_from": "One conformer of a single free molecule, which r²SCAN+rVV10 in our DFT code relaxed from the learned potential OrbMol's. Some such vapours are largely dimers, and some of these compounds may never have been made.", "series": ["Core levels of ammonia and the primary amines, RNH2, as free molecules, changing the group R", "Core levels of butyl compounds, BuX, as free molecules, changing the head group X"], "definition": "A binding energy is the energy that takes one electron out of that atom's core shell, with the other electrons relaxed and the nuclei held, as in the main line of an X-ray photoelectron spectrum (XPS). It counts from the vacuum level. A shift is this line less the other, so that a positive one is a higher binding energy. Its initial-state part is the change in the depth of the shell's Kohn–Sham level without a hole, and its final-state part is the rest, which is negative where the hole is better screened. Satellites, multiplets and vibrations are left out.", "method": "Plane-wave PAW DFT in VASP 6.6.1, in r²SCAN, HSE06, RPBE and PBEsol, all on that one structure, with a cutoff of 450 eV, real-space projectors, Gaussian smearing of 0.05 eV and a cube 17 Å wide, with the Coulomb kernel cut off. The PAW files are C, N_GW and H. Each energy is the difference of two self-consistent total energies, with and without the hole (ΔSCF). The hole is spherical and has no spin, and the rest of the core is frozen. The runs have no spin. The electron leaves the molecule. With a hole the bands' fillings are held, with few or no empty bands, so VASP's warnings of too few bands and of their order are expected. The energy is minimised until a step gains under 3 meV, or for at most 40 steps (twice, if those still gain over 30), in PBEsol from the ground state's orbitals, and then in each other functional from the last one's. That aims at the state which grows out of the ground state, though where the hole pulls an empty level down, electrons can drift into it. Charges are Bader's, from critic2, and count the hole's own. They're only a rough guide to a shift, since a hole makes its atom's basin swell, and the border between two atoms of one element moves easily.", "scale": "The calculation gives only differences, so each functional is made to match one measured line of each element, which no shift depends on: C 1s at 290.84 eV in CH4 gas (as given by Wang and Chong, 2025); N 1s at 405.52 eV in NH3 gas (as given by Jana and Herbert, 2023).", "known_errors": "Our lab check was on free molecules. r²SCAN missed 90 measured shifts between two gases or two atoms of one by 0.14 eV on average, or 7% of their mean size (HSE06 by 0.16 eV, RPBE by 0.21 eV and PBEsol by 0.17 eV), and by 0.8 at most, and had the right sign in 86 of the 86 of 0.2 eV or more. That met our own marks. On the molecules by which we chose the PAW files, r²SCAN's shifts differed on average from those of all-electron PySCF, whose whole core relaxes, by 0.05 eV for C (1%; 10 molecules; 0.03 eV in the final-state part alone) and 0.04 eV for N (1%; 8 molecules; 0.02 eV in the final-state part alone). A line also depends on its structure: bonds 0.02 Å shorter moved one molecule's Hf 4f by 0.22 eV.", "second_code": "PySCF repeated the shifts on the same structures, also with a spherical hole that has no spin, but always in the line's own shell, and with the whole core relaxed. Its r²SCAN has all electrons, scalar relativity (X2C), and Dyall's triple-zeta basis, with its core functions on the hole's atom. That missed 84 of our check's measured shifts by 0.14 eV on average, or 7%, where VASP's r²SCAN missed them by 0.13. Its CCSD(T) correlates the valence of a Hartree–Fock state, in which our own script holds the hole as a fixed potential. It has no relativity, and def2-TZVP, which is uncontracted on the hole's atom. That missed 59 of our check's measured shifts by 0.07 eV on average, or 3%, where VASP's r²SCAN missed them by 0.10.", "lines": [{"line": "C 1s", "atom": "C1", "which_is": "C bonded to 3 H and C", "atoms_like_it_with_itself": 1, "bond_lengths_ang": {"H": [1.09, 1.09, 1.09], "C": [1.52]}, "binding_energy_eV": {"r²SCAN": 290.55, "HSE06": 290.57, "RPBE": 290.51, "PBEsol": 290.58}, "shifts": [{"from": "free CH4's C bonded to 4 H", "eV": {"r²SCAN": -0.29, "HSE06": -0.27, "RPBE": -0.33, "PBEsol": -0.26}, "initial-state_part_in_r²SCAN_eV": 0.25, "final-state_part_in_r²SCAN_eV": -0.54}], "that_shift_in_PySCF": {"eV": {"r²SCAN": -0.29, "CCSD(T)": -0.27}}, "in_r²SCAN": {"bader_charge_without_and_with_the_hole_e": [0.06, -1.09]}}, {"line": "C 1s", "atom": "C2", "which_is": "C bonded to 2 H and 2 C", "atoms_like_it_with_itself": 1, "bond_lengths_ang": {"H": [1.1, 1.1], "C": [1.52, 1.52]}, "binding_energy_eV": {"r²SCAN": 290.58, "HSE06": 290.61, "RPBE": 290.53, "PBEsol": 290.64}, "shifts": [{"from": "free CH4's C bonded to 4 H", "eV": {"r²SCAN": -0.26, "HSE06": -0.23, "RPBE": -0.31, "PBEsol": -0.2}, "initial-state_part_in_r²SCAN_eV": 0.5, "final-state_part_in_r²SCAN_eV": -0.76}], "that_shift_in_PySCF": {"eV": {"r²SCAN": -0.28, "CCSD(T)": -0.28}}, "in_r²SCAN": {"bader_charge_without_and_with_the_hole_e": [0.08, -1.07]}}, {"line": "C 1s", "atom": "C3", "which_is": "C bonded to 2 H and 2 C", "atoms_like_it_with_itself": 1, "bond_lengths_ang": {"H": [1.1, 1.1], "C": [1.52, 1.53]}, "binding_energy_eV": {"r²SCAN": 290.38, "HSE06": 290.42, "RPBE": 290.35, "PBEsol": 290.46}, "shifts": [{"from": "free CH4's C bonded to 4 H", "eV": {"r²SCAN": -0.46, "HSE06": -0.42, "RPBE": -0.49, "PBEsol": -0.38}, "initial-state_part_in_r²SCAN_eV": 0.38, "final-state_part_in_r²SCAN_eV": -0.84}], "that_shift_in_PySCF": {"eV": {"r²SCAN": -0.46, "CCSD(T)": -0.45}}, "in_r²SCAN": {"bader_charge_without_and_with_the_hole_e": [-0.04, -1.06]}}, {"line": "C 1s", "atom": "C4", "which_is": "C bonded to 2 H, N and C", "atoms_like_it_with_itself": 1, "bond_lengths_ang": {"H": [1.09, 1.09], "N": [1.46], "C": [1.53]}, "binding_energy_eV": {"r²SCAN": 291.27, "HSE06": 291.29, "RPBE": 291.2, "PBEsol": 291.3}, "shifts": [{"from": "free CH4's C bonded to 4 H", "eV": {"r²SCAN": 0.42, "HSE06": 0.45, "RPBE": 0.36, "PBEsol": 0.46}, "initial-state_part_in_r²SCAN_eV": 1.08, "final-state_part_in_r²SCAN_eV": -0.66}], "that_shift_in_PySCF": {"eV": {"r²SCAN": 0.41, "CCSD(T)": 0.41}}, "in_r²SCAN": {"bader_charge_without_and_with_the_hole_e": [0.38, -0.73]}}, {"line": "N 1s", "atom": "N5", "which_is": "N bonded to 2 H and C", "atoms_like_it_with_itself": 1, "bond_lengths_ang": {"H": [1.01, 1.01], "C": [1.46]}, "binding_energy_eV": {"r²SCAN": 404.75, "HSE06": 404.79, "RPBE": 404.71, "PBEsol": 404.8}, "shifts": [{"from": "free NH3's N bonded to 3 H", "eV": {"r²SCAN": -0.77, "HSE06": -0.73, "RPBE": -0.81, "PBEsol": -0.72}, "initial-state_part_in_r²SCAN_eV": -0.02, "final-state_part_in_r²SCAN_eV": -0.75}], "that_shift_in_PySCF": {"eV": {"r²SCAN": -0.76, "CCSD(T)": -0.7}}, "in_r²SCAN": {"bader_charge_without_and_with_the_hole_e": [-1.18, -1.16]}}], "agreement_of_the_functionals": {"shifts_whose_sign_they_agree_on": 5, "shifts_whose_sign_they_disagree_on": 0, "their_mean_span": "0.10 eV, or 22% of the shifts' mean size"}, "structure": {"about": "In Å. The atoms with lines are numbered.", "atoms": ["C1 0.00 0.00 0.00", "C2 -1.40 -0.59 0.10", "C3 -2.49 0.38 -0.33", "C4 -3.89 -0.21 -0.24", "N5 -4.99 0.67 -0.64", "H 0.23 0.30 -1.03", "H 0.09 0.89 0.63", "H 0.76 -0.71 0.32", "H -1.46 -1.50 -0.52", "H -1.59 -0.91 1.13", "H -2.30 0.70 -1.37", "H -2.44 1.29 0.28", "H -3.95 -1.11 -0.85", "H -4.08 -0.53 0.79", "H -4.98 1.51 -0.07", "H -4.86 0.97 -1.59"]}, "run_times": ["a molecule's ground state and core hole in PySCF, in r²SCAN, 5 runs (16 atoms): 119 to 194 s each on 16 vCPUs (AMD EPYC, Intel Xeon).", "a molecule's ground state and core hole in PySCF, in CCSD(T), 5 runs (16 atoms): 561 to 980 s each on 16 vCPUs (AMD EPYC, Intel Xeon)."]}